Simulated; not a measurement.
{"material": "amorphous Si₅₀Ca₃₉Mg₁₁ oxide", "family": "silicate glasses and oxynitrides", "design": {"base": "Si", "second": "Mg", "second_percent": 11, "third": "Ca", "third_percent": 39, "fourth": null, "fourth_percent": 0, "nitrogen": 0}, "nominal_atomic_percent": {"Ca": 15.6, "Mg": 4.4, "O": 60.0, "Si": 20.0}, "method": "The learned potential PET-MAD-S 1.6 cooled 6 melts of about 100 atoms (starting temperature 3300 to 4200 K) at 72 to 92 K/ps, with its pressure corrected to DFT's, to 45% of their starting temperature, and then to 300 K in a few ps. r²SCAN+rVV10 then relaxed each glass's atoms and volume at 0 K. Springs kept the hot anions from pairing. So fast a quench leaves more disorder than a real glass has, and the composition may really crystallise or unmix. VASP then calculated the cells in r²SCAN+rVV10 at one k-point, without spin. A cell counts as relaxed if no force is over 0.15 eV/Å. A learned potential proposes how the ions follow a strain or a field, and directions in which it slides are pinned. That can leave one cell's modulus a fifth too high. The moduli are Voigt's averages, an upper bound. Neighbours are counted within 1.32 times the cation's usual distance to its three nearest anions, and their means are over the cations. The mean bond length averages each kind of bond's median. The formation energy is from the elements' crystals and molecules, whose runs had their own cutoff and k-meshes, with no correction. The electrons' responses are plain r²SCAN's. The spectrum is of independent electrons on a finer mesh, with the empty bands raised by HSE06's shift. Tauc's line is fitted where α is 30,000 to 200,000 per cm, and no gap is given where it ends well below the cells' lowest transitions. The index is at 633 nm, from ε∞ in a finite field, with that spectrum's dispersion.", "check_against_measurements": {"summary": "Against measurements on dense films and bulk glasses of oxides and oxynitrides, this method's mean error, and its root-mean-square error in a change, were: density 1% low and 5% (45 cases); Young's modulus 18% low and 21% (29 cases); index 1% high and 3% (34 cases); dielectric constant κ 3% low and 37% (76 cases); Tauc gap 13% low and 23% (31 cases, and 1 with no value). Over amorphous materials of all sorts, they were 1% high and 2% for 50 bond lengths, and 1% high and 13% for 53 coordination numbers. No formation energy or thermal conductivity was compared.", "properties": {"density": {"bar": "met", "least_change_taken_as_resolved": "12%"}, "Young's modulus": {"bar": "missed, with an error in a change of 21% (23% among films), against a bar of 11% and 64% for predicting no change", "least_change_taken_as_resolved": "26%"}, "refractive index": {"bar": "missed, with an error in a change of 4.1% among films, against a bar of 3.5% and 19% for predicting no change", "least_change_taken_as_resolved": "7%"}, "dielectric constant κ": {"bar": "missed, with an error in a change of 37% (45% among films), against a bar of 15% and 90% for predicting no change", "least_change_taken_as_resolved": "45%"}, "Tauc gap": {"bar": "missed, with an error in a change of 23%, against a bar of 9% and 39% for predicting no change", "least_change_taken_as_resolved": "26%"}, "mean bond length": {"bar": "missed, with an error in a change of 2.7% among films, against a bar of 2% and 22% for predicting no change", "least_change_taken_as_resolved": "4%"}, "mean coordination number": {"bar": "missed, with an error in a change of 13% (15% among films), against a bar of 10% and 69% for predicting no change", "least_change_taken_as_resolved": "17%"}}}, "density_g_per_cm3": {"mean": 2.783, "standard_error": 0.034, "cells": 6}, "youngs_modulus_gpa": {"mean": 77.417, "standard_error": 1.888, "cells": 6}, "refractive_index": {"mean": 1.62, "standard_error": 0.011, "cells": 4}, "static_dielectric_constant": {"mean": 8.043, "standard_error": 0.3, "cells": 4}, "tauc_gap_ev": {"mean": 6.253, "standard_error": 0.097, "cells": 4}, "mean_coordination": {"mean": 4.971, "standard_error": 0.071, "cells": 6}, "mean_bond_length_angstrom": {"mean": 2.05, "standard_error": 0.013, "cells": 6}, "formation_energy_ev_per_atom": {"mean": -3.175, "standard_error": 0.008, "cells": 6}, "reuss_lower_bound_on_youngs_modulus_gpa": 68.792, "neighbours": {"Ca": {"O": {"number": 6.255, "median_distance_angstrom": 2.399}}, "Mg": {"O": {"number": 4.808, "median_distance_angstrom": 2.018}}, "O": {"Ca": {"number": 1.633, "median_distance_angstrom": 2.399}, "Mg": {"number": 0.347, "median_distance_angstrom": 2.018}, "Si": {"number": 1.333, "median_distance_angstrom": 1.63}}, "Si": {"O": {"number": 4.0, "median_distance_angstrom": 1.63}}}, "spectrum": {"note": "Near and below the gap it includes the defect states that so fast a quench leaves.", "photon_energy_ev": [5.3, 5.8, 6.3, 6.8, 7.3, 7.8, 8.3, 8.8, 9.3], "epsilon_2": [0.001, 0.004, 0.032, 0.123, 0.263, 0.506, 0.869, 1.421, 1.997]}, "notes_on_the_results": {"remarks": ["HSE06's highest filled and lowest empty levels at Γ, which may be a defect's, lie 5.66, 5.28, 5.71, 5.43 eV apart in the cells. It puts the six levels on each side of the gap 1.18 eV further apart, on average, than r²SCAN does.", "Tauc's line is fitted to the cells' mean r²SCAN spectrum of independent electrons, raised by that much, where α is 30,000 to 200,000 cm⁻¹. α first reaches 10,000 cm⁻¹ at 6.55 eV and 100,000 cm⁻¹ at 7.80 eV.", "The cells' own indices are 1.618, 1.597, 1.649, 1.616, and those cells' mean density is 2.767 g/cm³."]}, "run_times": ["melt and quench on the learned potential PET-MAD-S 1.6 (with VASP's single points, to correct its pressure), 6 runs (100 atoms): 6,251 to 7,120 s each on 4 vCPUs (AMD EPYC).", "r²SCAN+rVV10 relaxation in VASP, 6 runs (100 atoms): 255 to 1,038 s each on 16 vCPUs (AMD EPYC, Intel Xeon).", "r²SCAN response to a field in VASP, 4 runs (100 atoms): 1,024 to 2,214 s each on 16 vCPUs (AMD EPYC, Intel Xeon).", "r²SCAN+rVV10 force constants in VASP, 4 runs (100 atoms): 501 to 854 s each on 16 vCPUs (AMD EPYC, Intel Xeon).", "r²SCAN+rVV10 elastic constants in VASP, 6 runs (100 atoms): 884 to 1,350 s each on 16 vCPUs (AMD EPYC, Intel Xeon).", "HSE06 levels in VASP, 4 runs (100 atoms): 162 to 430 s each on 16 vCPUs (AMD EPYC, Intel Xeon).", "r²SCAN optical spectrum in VASP, 4 runs (100 atoms): 575 to 1,032 s each on 16 vCPUs (AMD EPYC, Intel Xeon)."]}